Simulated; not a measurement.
{"formula": "Sc5Zr5As6", "space_group": "Amm2", "property": "Bader charges", "method": {"name": "r²SCAN, with Bader's analysis of the density", "program": "our DFT code", "known_error": "In our tests on over 100 crystals, our DFT code's and VASP's mean charges of an element differed by 0.01 e in the median, and by about 0.3 e at most, in perchlorates, where our DFT code's match a calculation with all the electrons."}, "notes": ["Sites are numbered by element in the order of the structure's list, and are given only where an element's atoms differ by 0.05 e or more.", "A Bader charge is not an oxidation state: in a salt it's usually smaller, and in an alloy it also counts how the atoms share the space.", "Our own script averages the atoms' charges, and gives any maximum of the density on a bond between two like atoms of a non-metal or metalloid to those atoms.", "Electrons between the atoms, as in an electride, count as an atom's unless the density has a maximum there."], "structure": {"cell": {"a": 5.594, "b": 13.923, "c": 8.02}, "sites": [["Sc", "2a", 0, 0, 0], ["Sc", "4d", 0, 0.1293, 0.389], ["Sc", "4e", 0.5, 0.1296, 0.1311], ["Zr", "2b", 0.5, 0, 0.5216], ["Zr", "8f", 0.2502, 0.1664, 0.759], ["As", "2a", 0, 0, 0.6393], ["As", "2b", 0.5, 0, 0.8829], ["As", "4d", 0, 0.1892, 0.0705], ["As", "4e", 0.5, 0.1909, 0.4489]], "relaxed_in": "r²SCAN", "starting_structure": "a calculated one from the Alexandria database"}, "values": {"mean_charges_e": {"Sc": 1.4, "Zr": 0.94, "As": -1.95}, "charges_of_unlike_sites_e": {"Zr1": 0.75, "Zr2": 0.99}, "mean_basin_volumes_Å3": {"Sc": 13.0, "Zr": 17.3, "As": 26.8}}, "ground_state": {"method": "r²SCAN", "program": "our DFT code", "energy_above_hull_meV_per_atom": 34, "magnetic_order": "none"}, "run_times": {"this_property": ["Our DFT code, r²SCAN single point with Bader charges (16 atoms, 280 k-points): 35 s on 16 vCPUs (Intel Xeon)."]}}